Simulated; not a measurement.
{"formula": "In2Ga7Sn", "space_group": "Cmmm", "property": "Bader charges", "method": {"name": "r²SCAN, with Bader's analysis of the density", "program": "our DFT code", "known_error": "In our tests on over 100 crystals, our DFT code's and VASP's mean charges of an element differed by 0.01 e in the median, and by about 0.3 e at most, in perchlorates, where our DFT code's match a calculation with all the electrons."}, "notes": ["Sites are numbered by element in the order of the structure's list, and are given only where an element's atoms differ by 0.05 e or more.", "A Bader charge is not an oxidation state: in a salt it's usually smaller, and in an alloy it also counts how the atoms share the space.", "Our own script averages the atoms' charges, and gives any maximum of the density on a bond between two like atoms of a non-metal or metalloid to those atoms.", "Electrons between the atoms, as in an electride, count as an atom's unless the density has a maximum there.", "The values leave out spin–orbit coupling.", "The remaining notes are on the crystal's structure and ground state.", "r²SCAN puts grey tin, the reference for Sn, about 0.1 eV per atom too far below white tin, the metal (against the real difference in Mehl et al., arXiv:2010.07168). So a metal's formation energy can be about 0.1 eV too high for each Sn atom, as our fit to measured intermetallics also finds, with a wide scatter. That changes its energy above the hull only where elemental Sn is a competing phase."], "caution": "The crystal's structure or ground state is in some doubt; see the notes after the results.", "values": {"mean_charges_e": {"In": 0.21, "Ga": -0.06, "Sn": -0.02}, "charges_of_unlike_sites_e": {"Ga1": -0.03, "Ga2": -0.12, "Ga3": -0.03}, "mean_basin_volumes_Å3": {"In": 27.2, "Ga": 20.0, "Sn": 25.4}}, "structure": {"cell": {"a": 8.089, "b": 16.561, "c": 3.283}, "sites": [["In", "4i", 0, 0.2762, 0], ["Ga", "2a", 0, 0, 0], ["Ga", "4j", 0, 0.134, 0.5], ["Ga", "8p", 0.2344, 0.3998, 0], ["Sn", "2c", 0.5, 0, 0.5]], "relaxed_in": "r²SCAN", "starting_structure": "a calculated one from the Alexandria database"}, "ground_state": {"method": "r²SCAN", "program": "our DFT code", "energy_above_hull_meV_per_atom": 129, "magnetic_order": "none"}, "notes_on_the_results": {"notes": ["The remaining notes are on the crystal's structure and ground state.", "The crystal's relaxation moved far from the starting structure."]}, "run_times": {"this_property": ["Our DFT code, r²SCAN single point with Bader charges (10 atoms, 384 k-points): 71 s on 4 vCPUs (Intel Xeon)."]}}